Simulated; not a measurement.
{"material": "amorphous SiO₂/largely crystalline HfO₂ with an oxide layer of 50% Dy and 50% Lu", "family": "dipole layers between amorphous silica and largely crystalline hafnia", "design": {"dopant": "Lu", "codopant": "Dy", "share": 50}, "added_cations_1e14_per_cm2": {"Dy": 3.63, "Lu": 3.63}, "method": "Learned potentials made this structure. NEP89 quenched the two films, and PET-MAD relaxed them, and then, with every mass set to 25 u, melted the middle of the stack at 5000 K, held it at 3200 K for 4.5 ps, cooled it to 1400 K in 9 ps and then to 100 K, and relaxed it. r²SCAN in our DFT code at 500 eV (PAW, Γ point, dipole correction) then relaxed it for up to 12 steps, towards 0.12 eV/Å. Atoms tagged 0 stayed where the potentials put them, and those tagged 2 moved as one body. The undoped stacks' and crystalline oxides' values were calculated beforehand in our DFT code, with the same PAW files. A threshold shift is the vacuum step of a blank, which is the same stack with a layer of HfO₂, less this stack's. The learned potential is poor for open 4f shells, so it melted Y in place of Dy, and only the DFT relaxation tells the two apart. There Dy is trivalent, with its 4f electrons held in the core, so their levels are left out of the gap.", "check_against_measurements": "This method missed its check: for six elements, differences between mean shifts were 0.32 V off, where 0.25 was allowed and predicting no change gives 0.44. That supports a large change's direction, and not its size. The other quantities are unchecked. Measured with Dy alone, in other stacks: about −0.25 V from a 1 nm cap, of which an unknown share reached the interface (Van Elshocht et al., Journal of Vacuum Science and Technology B 27, 209, 2009). No measured shift was compared for Lu.", "limits": "There is no silicon channel, gate metal or fixed charge, and the layer was put at the interface by hand. The potentials have no explicit long-range electrostatics. PET-MAD's energies favour large dipoles more than r²SCAN's do, so it probably exaggerates differences between layers. The slab's free faces can set its gap. The melt's height is fixed by an assumed volume for each oxide, which the added thickness mostly repeats.", "note": "This is one small glass. Its step scatters from glass to glass by 0.6 to 1.2 V, depending on the layer, so only the mean of many is a prediction. A state's shares are as our DFT code divides it among the atoms, and another division would give other shares.", "caution": "Some of these results are doubtful; see the notes after them.", "zero_of_the_shifts": "The blank only adds HfO₂ to HfO₂, which should shift nothing, yet its vacuum step lies 0.26 ± 0.05 V from that of the stack with no layer, for an unknown cause. So the zero of these shifts is unsure by about that much, and those from the blank were mostly more negative than the measured ones.", "threshold_shift_of_all_cells_V": {"mean": -0.386, "standard_error": 0.072, "cells": 128, "mean_from_the_stack_with_no_layer": -0.121}, "r2SCAN": {"vacuum_step_hafnia_less_silica_eV": -1.019, "slab_gap_eV": 4.499, "highest_filled_state_shares": {"O": 0.88, "Si": 0.01, "Hf": 0.01, "Dy": 0.02, "Lu": 0.08}, "lowest_empty_state_shares": {"O": 0.4, "Si": 0.0, "Hf": 0.6, "Dy": 0.0, "Lu": 0.0}, "threshold_shift_V": -0.248, "largest_force_left_eV_per_angstrom": 0.94, "dopants": {"Dy": {"effective_coordination_number": 5.69, "oxygen_bond_angstrom": 2.282, "share_of_its_oxygens_on_Si": 0.32, "share_of_its_oxygens_on_Hf": 0.73}, "Lu": {"effective_coordination_number": 6.03, "oxygen_bond_angstrom": 2.238, "share_of_its_oxygens_on_Si": 0.33, "share_of_its_oxygens_on_Hf": 0.67}}, "Si_O_Si_bridges": 42, "oxygens_on_one_Si": 12, "O_O_bonds": 0}, "structure_from_the_learned_potentials": {"cell_angstrom": [10.5, 10.5, 29.0], "elements": "O O Si O O O O O O Si Si O Si Si Si O O O Si O O O Si O O O Si Si O O Si O O O Si O Si O O Si O O O O O Si O Si O Si Si O O Si Si Si O O O O O Si O O O O Si Si O O O O Hf O O Hf Hf O O Hf O O O Hf O O O O O O O O O Hf O O O Hf Hf O O Hf O Hf O O Hf O Hf O Hf O O O Hf O Hf Hf O O O O O Hf Hf O Hf Hf Hf Hf O O O O O O Hf O O O O Hf O O Dy O O O O O Dy Dy Lu O O O Lu O O O Dy O Lu Lu", "tags": "01111011100000101111101111100001011011100010001001100011011011101101010121122121111122211211222211222111122221212111122222112112111111221122222211111111111111111111", "positions_angstrom": [[4.499, 5.243, 8.061], [1.902, 2.506, 9.767], [6.797, 6.086, 11.536], [8.425, 8.163, 15.354], [1.466, 3.097, 16.41], [5.368, 9.921, 7.891], [9.557, 3.873, 14.036], [8.311, 0.766, 10.811], [10.172, 6.427, 10.788], [0.792, 3.009, 8.712], [7.914, 2.068, 6.437], [8.447, 5.785, 8.571], [2.76, 0.124, 5.697], [0.438, 2.083, 5.927], [8.937, 6.831, 9.728], [2.792, 8.955, 5.284], [2.129, 5.823, 12.623], [9.595, 8.372, 9.64], [2.034, 6.376, 14.142], [7.59, 7.088, 10.554], [2.434, 0.587, 11.578], [0.823, 3.657, 5.542], [5.161, 8.2, 11.288], [5.959, 1.159, 9.901], [1.495, 8.614, 10.868], [8.491, 3.217, 11.636], [1.685, 2.002, 11.302], [3.788, 9.513, 8.085], [1.086, 4.467, 7.993], [6.609, 2.054, 5.432], [2.963, 7.455, 6.114], [4.656, 7.289, 10.004], [4.731, 3.863, 5.807], [7.879, 5.518, 12.561], [4.632, 5.635, 9.694], [4.02, 1.155, 5.279], [3.104, 4.595, 12.133], [3.848, 8.958, 12.083], [6.244, 9.361, 10.986], [8.201, 5.135, 7.114], [9.337, 1.757, 5.684], [6.716, 5.608, 6.545], [0.143, 1.64, 11.623], [8.079, 3.522, 7.142], [2.84, 0.066, 7.316], [6.01, 0.874, 8.307], [5.986, 5.112, 10.487], [5.057, 2.26, 5.965], [9.622, 5.495, 6.344], [9.289, 2.085, 10.841], [8.322, 4.015, 13.028], [3.342, 8.028, 7.592], [1.396, 0.926, 5.237], [5.08, 5.308, 6.532], [2.728, 9.619, 11.02], [7.696, 6.858, 16.1], [7.493, 1.018, 7.628], [1.553, 9.535, 15.344], [4.321, 4.354, 13.144], [1.676, 6.366, 6.131], [3.434, 4.955, 10.554], [6.728, 0.43, 11.153], [9.838, 2.818, 9.477], [4.261, 6.503, 5.734], [3.512, 9.729, 9.648], [2.259, 5.19, 15.22], [0.707, 5.04, 6.481], [10.484, 8.055, 11.033], [0.707, 1.94, 7.509], [2.25, 3.19, 12.206], [5.08, 1.998, 7.578], [10.035, 8.62, 12.498], [8.989, 4.652, 22.224], [5.406, 10.168, 20.13], [1.822, 1.285, 18.19], [3.737, 2.065, 23.33], [7.237, 2.066, 23.332], [5.479, 4.83, 20.042], [5.486, 6.014, 23.705], [10.239, 8.762, 14.467], [1.951, 10.18, 20.088], [7.746, 7.225, 17.729], [8.969, 7.344, 19.911], [9.052, 8.721, 18.443], [0.233, 8.788, 21.948], [8.99, 3.21, 23.754], [3.737, 8.788, 21.945], [5.568, 7.262, 19.37], [6.016, 1.821, 18.622], [3.741, 6.066, 21.746], [7.301, 4.436, 18.21], [10.403, 10.214, 17.86], [7.232, 8.786, 21.947], [8.982, 9.9, 22.231], [7.235, 6.068, 21.746], [8.983, 0.766, 23.704], [0.44, 2.837, 19.481], [0.336, 6.293, 19.583], [5.485, 9.904, 22.234], [7.242, 3.537, 21.938], [1.986, 3.207, 23.748], [0.231, 0.851, 19.589], [8.503, 5.507, 15.867], [5.328, 3.632, 18.334], [9.022, 4.902, 20.126], [0.238, 6.068, 21.745], [5.49, 4.654, 22.223], [5.486, 0.769, 23.71], [0.234, 7.311, 23.334], [9.057, 9.983, 20.1], [3.736, 7.312, 23.334], [9.489, 0.08, 14.84], [8.981, 8.456, 23.759], [3.584, 7.355, 17.519], [9.206, 3.57, 18.598], [2.011, 4.938, 20.04], [7.257, 6.128, 19.584], [0.236, 2.064, 23.328], [1.985, 6.012, 23.701], [3.74, 3.536, 21.936], [1.986, 0.765, 23.701], [0.233, 0.817, 21.745], [7.361, 9.833, 17.993], [7.173, 0.574, 19.575], [7.232, 7.312, 23.335], [9.353, 2.817, 16.719], [1.98, 3.434, 18.32], [1.985, 9.899, 22.229], [3.525, 9.529, 14.467], [3.698, 6.295, 19.504], [3.82, 9.999, 17.914], [3.692, 2.664, 19.196], [8.739, 1.842, 19.412], [3.512, 0.923, 14.228], [3.743, 0.817, 21.747], [1.985, 8.455, 23.757], [3.688, 0.684, 19.483], [0.26, 4.922, 18.003], [7.233, 0.818, 21.748], [0.238, 3.537, 21.934], [5.482, 8.458, 23.763], [1.989, 4.651, 22.223], [8.986, 6.014, 23.703], [5.488, 3.212, 23.749], [7.218, 10.362, 14.65], [0.53, 6.858, 14.554], [3.226, 7.421, 14.461], [5.332, 3.895, 16.274], [5.254, 9.397, 15.333], [5.765, 7.103, 12.322], [5.05, 2.454, 14.036], [0.538, 1.147, 16.176], [7.491, 3.477, 15.834], [6.575, 1.567, 15.5], [6.362, 0.817, 12.688], [6.089, 6.827, 15.927], [4.179, 5.8, 15.996], [3.629, 4.878, 17.978], [6.996, 3.508, 13.787], [0.166, 7.601, 17.933], [5.473, 8.623, 17.527], [2.055, 7.463, 19.692], [0.13, 4.7, 15.698], [1.98, 8.815, 17.99]]}, "structure_after_r2SCAN": {"cell_angstrom": [10.5, 10.5, 29.0], "elements": "O O Si O O O O O O Si Si O Si Si Si O O O Si O O O Si O O O Si Si O O Si O O O Si O Si O O Si O O O O O Si O Si O Si Si O O Si Si Si O O O O O Si O O O O Si Si O O O O Hf O O Hf Hf O O Hf O O O Hf O O O O O O O O O Hf O O O Hf Hf O O Hf O Hf O O Hf O Hf O Hf O O O Hf O Hf Hf O O O O O Hf Hf O Hf Hf Hf Hf O O O O O O Hf O O O O Hf O O Dy O O O O O Dy Dy Lu O O O Lu O O O Dy O Lu Lu", "tags": "01111011100000101111101111100001011011100010001001100011011011101101010121122121111122211211222211222111122221212111122222112112111111221122222211111111111111111111", "positions_angstrom": [[4.499, 5.243, 8.061], [1.873, 2.515, 9.795], [6.806, 6.084, 11.499], [8.14, 7.812, 15.148], [1.18, 2.737, 15.93], [5.368, 9.921, 7.891], [9.167, 3.441, 13.805], [8.353, 0.68, 10.795], [10.22, 6.349, 10.673], [0.792, 3.009, 8.712], [7.914, 2.068, 6.437], [8.447, 5.785, 8.571], [2.76, 0.124, 5.697], [0.438, 2.083, 5.927], [8.966, 6.804, 9.691], [2.792, 8.955, 5.284], [1.864, 5.508, 12.384], [9.646, 8.306, 9.511], [1.654, 6.192, 13.842], [7.675, 7.075, 10.589], [2.142, 0.393, 11.508], [0.823, 3.657, 5.542], [5.164, 8.179, 11.195], [5.992, 1.164, 9.889], [1.6, 8.422, 10.692], [8.246, 3.176, 11.333], [1.666, 1.919, 11.294], [3.788, 9.513, 8.085], [1.086, 4.467, 7.993], [6.609, 2.054, 5.432], [2.963, 7.455, 6.114], [4.636, 7.233, 9.948], [4.731, 3.863, 5.807], [7.784, 5.399, 12.552], [4.648, 5.592, 9.681], [4.02, 1.155, 5.279], [3.081, 4.48, 12.104], [3.886, 8.915, 11.949], [6.283, 9.276, 10.782], [8.201, 5.135, 7.114], [9.337, 1.757, 5.684], [6.716, 5.608, 6.545], [0.1, 1.872, 11.648], [8.079, 3.522, 7.142], [2.84, 0.066, 7.316], [6.01, 0.874, 8.307], [6.028, 5.11, 10.436], [5.057, 2.26, 5.965], [9.622, 5.495, 6.344], [9.241, 2.071, 10.761], [8.0, 3.804, 12.783], [3.342, 8.028, 7.592], [1.396, 0.926, 5.237], [5.08, 5.308, 6.532], [2.722, 9.512, 10.967], [7.355, 6.465, 15.723], [7.493, 1.018, 7.628], [1.106, 9.158, 15.253], [4.117, 4.483, 13.328], [1.676, 6.366, 6.131], [3.515, 4.833, 10.567], [6.749, 0.327, 11.074], [9.822, 2.779, 9.408], [4.261, 6.503, 5.734], [3.52, 9.798, 9.625], [1.876, 5.054, 14.96], [0.707, 5.04, 6.481], [10.576, 7.966, 10.865], [0.707, 1.94, 7.509], [2.607, 2.886, 12.187], [5.08, 1.998, 7.578], [10.095, 8.564, 12.285], [8.613, 4.086, 21.728], [5.0, 9.535, 19.534], [1.48, 0.825, 17.717], [3.362, 1.499, 22.833], [6.862, 1.5, 22.835], [5.139, 4.246, 19.57], [5.111, 5.448, 23.208], [9.951, 8.451, 14.244], [1.621, 9.641, 19.544], [7.282, 6.765, 17.367], [8.61, 6.83, 19.444], [8.676, 8.228, 17.968], [-0.142, 8.222, 21.452], [8.614, 2.644, 23.257], [3.361, 8.222, 21.449], [5.196, 6.688, 19.02], [5.492, 1.225, 18.212], [3.366, 5.5, 21.249], [6.944, 3.871, 17.734], [10.009, 9.746, 17.434], [6.856, 8.22, 21.45], [8.606, 9.334, 21.735], [6.86, 5.502, 21.249], [8.607, 0.2, 23.207], [0.072, 2.302, 19.018], [-0.053, 5.79, 19.133], [5.109, 9.338, 21.738], [6.866, 2.971, 21.441], [1.611, 2.641, 23.251], [-0.129, 0.328, 19.125], [8.222, 5.144, 15.557], [4.952, 3.099, 17.876], [8.645, 4.383, 19.661], [-0.138, 5.502, 21.248], [5.114, 4.088, 21.726], [5.11, 0.203, 23.214], [-0.142, 6.745, 22.838], [8.672, 9.451, 19.628], [3.36, 6.746, 22.838], [9.148, -0.254, 14.489], [8.606, 7.89, 23.262], [3.26, 6.908, 17.167], [8.854, 3.03, 18.181], [1.642, 4.397, 19.565], [6.892, 5.581, 19.133], [-0.14, 1.498, 22.832], [1.609, 5.446, 23.204], [3.364, 2.97, 21.439], [1.61, 0.199, 23.205], [-0.142, 0.251, 21.248], [7.036, 9.396, 17.494], [6.789, 0.058, 19.098], [6.856, 6.746, 22.839], [9.057, 2.319, 16.331], [1.626, 2.975, 17.871], [1.609, 9.333, 21.733], [3.241, 9.292, 14.785], [3.315, 5.774, 19.044], [3.39, 9.56, 17.152], [3.303, 2.171, 18.757], [8.33, 1.331, 18.991], [3.201, 0.603, 14.271], [3.367, 0.251, 21.25], [1.609, 7.889, 23.26], [3.349, 0.199, 18.871], [-0.107, 4.421, 17.588], [6.857, 0.252, 21.251], [-0.138, 2.971, 21.437], [5.107, 7.892, 23.267], [1.613, 4.085, 21.726], [8.61, 5.448, 23.206], [5.112, 2.646, 23.252], [6.911, 10.009, 14.492], [0.07, 6.485, 14.126], [2.732, 7.354, 14.132], [4.978, 3.427, 15.834], [5.102, 8.964, 15.166], [5.791, 7.119, 12.26], [4.726, 2.174, 13.822], [0.185, 0.793, 15.772], [7.246, 3.098, 15.457], [6.232, 1.272, 15.244], [6.254, 0.599, 12.582], [5.772, 6.372, 15.481], [3.914, 5.303, 15.491], [3.297, 4.376, 17.52], [6.62, 3.295, 13.42], [-0.224, 7.086, 17.448], [5.166, 8.113, 17.252], [1.646, 6.923, 19.267], [-0.163, 4.396, 15.34], [1.553, 8.294, 17.568]]}, "notes_on_the_results": {"known_limit": "Where our DFT code holds a lanthanide's 4f shell in the core, it uses pslibrary's PAW files with an added f projector. That projector was set by agreement with VASP, so a repeat in VASP isn't wholly independent. "}, "run_times": ["melt and quench of 2 cells with the learned potential PET-MAD, 64 runs (164 atoms): 3,044 to 5,144 s each on 4 vCPUs (AMD EPYC).", "r²SCAN relaxation in our DFT code, 128 runs (164 atoms): 127 to 1,263 s each on 16 vCPUs (AMD EPYC, Intel Xeon).", "HSE06 single point in our DFT code, 4 runs (164 atoms): 567 to 900 s each on 16 vCPUs (AMD EPYC)."]}